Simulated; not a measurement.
{"property": "formation energy and charge levels of a defect in a 2D semiconductor or insulator", "host": "monolayer PtSe₂ (1T)", "formula": "PtSe2", "defect": "Cu on a site of Pt", "symbol": "Cu_Pt", "series": ["Atoms on a site of Pt, in monolayer PtSe₂, with what is put in changing", "Monolayers with Cu on the site of a cation, with the host changing"], "method": "Plane-wave PAW DFT in our DFT code, on a free-standing monolayer that repeats only in its plane, with no symmetry and no vibrations. r²SCAN+rVV10 made 68 rough relaxations in a cell of 36 sites at one k-point, from different sites, remade bonds, random moves and net spins, and from the lowest neutral shapes among 120 relaxations in the learned potential PET-MAD and in another. r²SCAN+rVV10 relaxed the lowest few at each charge in the main cell of 75 sites at Γ, and HSE06, which has no dispersion here, relaxed the lowest few of those, and each charge's shape at the next. r²SCAN+rVV10 also tried HSE06's lowest. rev-vdW-DF2 relaxed only r²SCAN+rVV10's lowest, or failing that HSE06's. Each of these three functionals has its own lattice, which is held. Forces were brought under 0.025 eV/Å. The charges from −2 to +2 were tried. The screened hybrid is a single point on HSE06's structure. It is r²SCAN with a share of exact exchange that follows the sheet's calculated screening, from 6% at short range to 100% at long range. Spin–orbit coupling is only in the values that name it, which are single points with any moment along the normal. Each listed charge's lowest state in the main cell was tested by our DFT code's search for lower electronic states. A charged cell is corrected to a lone defect by our own form of the dielectric-slab correction (after Komsa and others, Phys. Rev. X 4, 031044), with r²SCAN+rVV10's static polarisabilities and the far atoms' potentials.", "lab_check_and_known_error": "This kind missed its lab check for levels, sites and ionisation energies, and passed it for the type of doping. The levels were measured by tunnelling in Mo and W dichalcogenides on substrates, while these sheets are free, and are themselves uncertain by 0.1 to 0.35 eV. With spin–orbit shifts added, HSE06's one-electron levels missed 21 measured depths by 0.30 eV on average (14% of the gap, against a mark of 10%), mostly by being shallower, and ordered 87% of clearly different pairs rightly. Its charge transition levels missed 12 by 0.29 eV (15%), the screened hybrid's by 0.27 (14%), and both ordered only 55% rightly. HSE06 had the measured type of doping in 24 of 26 cases, and the site, shape or spin in 10 of 14, some of them measured on thicker crystals, and two hosts' ionisation energies missed by 3% on average. Before doubtful measurements were set aside those were 25 of 29, 10 of 15 and, for three hosts, 6%. No formation energy was checked against a measurement. In r²SCAN+rVV10, and mostly in Mo and W dichalcogenides, a cell about twice as large moved formation energies and levels by 0.02 eV on average (under 1% of the mean energy or gap), though a shallow carrier's can move by 0.2. In that functional VASP repeated 49 formation energies to 0.02 eV on average (0.7% of their mean size), and 99 levels to under 0.01 eV (0.3% of the gap). In 59 cases from across this kind, a search with three times the starts found an HSE06 state that was over 0.1 eV lower (4% of a typical gap) at 10 of 195 charges, by up to 0.85 eV, though at none in a Mo or W dichalcogenide.", "definitions": "A defect counts as named while its guests stay near their sites and no other atom leaves its own by most of a bond. Other defects of the same atoms, such as swaps, weren't searched in full. Charge transition levels are thermodynamic, between the lowest shapes and spins found at each charge, and include the weakly screened energy of charging a sheet in vacuum. Of the band gaps, only the screened hybrid's and G₀W₀'s have that energy too, so a level just beyond another method's edge (a negative depth) can be inside a free sheet's gap. The screened hybrid's depths can be a few tenths of an eV too large, as its gap is mostly wider than G₀W₀'s and lacks spin–orbit coupling. A substrate or a dielectric would narrow the gap, and make donors and acceptors shallower. A carrier spreads over the cell if its mean weight on the outer half of the atoms is over 60% of that on all. A charge that is only such a carrier isn't counted, and a method that doesn't hold a charge has no value for its levels. A defect that is positive at mid-gap acts as a donor, and one that is negative as an acceptor, while a neutral one may still be a deep trap. There two charges are given where a level lies within 0.1 eV, and a neutral defect's spread carrier counts as given up. The screening length is 2π times the in-plane polarisability. One-electron levels are Kohn–Sham eigenvalues above that method's valence band, aligned by the far atoms with no charge correction. They're among the ten bands on either side of the last filled one, less those that spread over the cell. Without spin or spin–orbit coupling each holds two electrons. HSE06's solid reservoirs have r²SCAN+rVV10's cells, which are scaled to its own minimum unless they hold layers, chains or molecules. In a limit that is rich in one of the host's elements, the monolayer sets the other's, and no further compound is considered. A method in which the monolayer is unstable against its elements has no such limits. Heights count from the bent sheet, and nearest atoms are in Å from the defect's middle, with z along the normal. Moments are Hirshfeld's. A small v is a vacancy.", "notes": ["HSE06 suits metals poorly, so its formation energies that rest on metallic Pt are less sure, though the levels don't rest on that. In HSE06, r²SCAN+rVV10 and rev-vdW-DF2 that metal has a cohesion of about 4.9, 6.1 and 5.9 eV an atom.", "Cu_Pt(+1) is counted, in r²SCAN+rVV10 and the runs that start from it, with a net spin of 0 μB and another shape. There: One Cu lies on a site of Pt, with 6 Se at 2.44 Å.", "Cu_Pt(+1) has another spin within 0.05 eV in HSE06, so its spin is undecided.", "At the charge +2, HSE06 didn't hold a further hole at the defect.", "In HSE06 the charge +1 is stable over less than 0.15 eV, which is within the method's error."], "host_values": {"lattice_constants_Å": {"HSE06": [3.692], "r²SCAN+rVV10": [3.684], "rev-vdW-DF2": [3.719]}, "bonds_in_HSE06_Å": {"Pt–Se": [2.5]}, "band_gap_eV": {"HSE06": 1.98, "screened hybrid": 2.47, "r²SCAN+rVV10": 1.57, "rev-vdW-DF2": 1.3, "r²SCAN+rVV10 with spin–orbit coupling": 1.4, "G₀W₀ from r²SCAN, on HSE06's structure": 2.35}, "valence_band_from_the_vacuum_eV": {"HSE06": -6.13, "screened hybrid": -6.44, "r²SCAN+rVV10": -5.95, "rev-vdW-DF2": -5.86, "r²SCAN+rVV10 with spin–orbit coupling": -5.75}, "static_screening_length_in_r²SCAN+rVV10_Å": 45.9, "formation_energy_eV_per_formula_unit": {"HSE06": -1.55, "r²SCAN+rVV10": -1.06, "rev-vdW-DF2": -0.88}}, "formation_energy_when_neutral_eV": {"from fcc Cu and fcc Pt": {"HSE06": 2.51, "r²SCAN+rVV10": 1.89, "rev-vdW-DF2": 1.77}, "on the two limits": "They are lower bounds, since a guest's own compounds with the host's elements may form first, which can raise them by several eV.", "Pt-rich, with Cu from fcc Cu": {"HSE06": 2.51, "r²SCAN+rVV10": 1.89, "rev-vdW-DF2": 1.77}, "Se-rich, with Cu from fcc Cu": {"HSE06": 0.96, "r²SCAN+rVV10": 0.83, "rev-vdW-DF2": 0.9}}, "charge_with_the_Fermi_level_at_mid_gap": {"HSE06": "0 or -1", "screened hybrid": "0", "r²SCAN+rVV10": "0", "rev-vdW-DF2": "0"}, "charges_stable_within_the_gap": {"HSE06": [1, 0, -1], "screened hybrid": [1, 0, -1]}, "charge_transition_levels": [{"transition": "(+1/0)", "caution": "Some of these results are doubtful; see the notes after them.", "from_the_vacuum_eV": {"HSE06": -6.12, "screened hybrid": -6.18, "r²SCAN+rVV10": -6.04, "rev-vdW-DF2": -5.94, "r²SCAN+rVV10 with spin–orbit coupling": -6.02}, "above_the_valence_band_eV": {"HSE06": 0.01, "screened hybrid": 0.26, "r²SCAN+rVV10": -0.09, "rev-vdW-DF2": -0.08, "r²SCAN+rVV10 with spin–orbit coupling": -0.27}, "below_the_conduction_band_eV": {"HSE06": 1.96, "screened hybrid": 2.21, "r²SCAN+rVV10": 1.66, "rev-vdW-DF2": 1.38, "r²SCAN+rVV10 with spin–orbit coupling": 1.67}, "notes_on_the_results": {"caution": ["At the charge +1, r²SCAN+rVV10 has another shape or spin than HSE06, and rev-vdW-DF2 starts from that."]}}, {"transition": "(0/-1)", "from_the_vacuum_eV": {"HSE06": -5.17, "screened hybrid": -5.1, "r²SCAN+rVV10": -5.01, "rev-vdW-DF2": -4.92, "r²SCAN+rVV10 with spin–orbit coupling": -5.0}, "above_the_valence_band_eV": {"HSE06": 0.97, "screened hybrid": 1.35, "r²SCAN+rVV10": 0.94, "rev-vdW-DF2": 0.94, "r²SCAN+rVV10 with spin–orbit coupling": 0.75}, "below_the_conduction_band_eV": {"HSE06": 1.01, "screened hybrid": 1.13, "r²SCAN+rVV10": 0.63, "rev-vdW-DF2": 0.36, "r²SCAN+rVV10 with spin–orbit coupling": 0.65}}, {"transition": "(-1/-2)", "from_the_vacuum_eV": {"HSE06": -3.88, "screened hybrid": -3.76, "r²SCAN+rVV10": -3.73, "rev-vdW-DF2": -3.85, "r²SCAN+rVV10 with spin–orbit coupling": -3.72}, "above_the_valence_band_eV": {"HSE06": 2.25, "screened hybrid": 2.69, "r²SCAN+rVV10": 2.23, "rev-vdW-DF2": 2.01, "r²SCAN+rVV10 with spin–orbit coupling": 2.03}, "below_the_conduction_band_eV": {"HSE06": -0.27, "screened hybrid": -0.21, "r²SCAN+rVV10": -0.65, "rev-vdW-DF2": -0.7, "r²SCAN+rVV10 with spin–orbit coupling": -0.63}}], "agreement_of_the_methods": "HSE06, r²SCAN+rVV10 and rev-vdW-DF2 agree on the sign of the formation energy from the elements, and span 0.74 eV, or 29% of the largest. HSE06, screened hybrid, r²SCAN+rVV10 and rev-vdW-DF2 agree on its charge at mid-gap, though a level lies close to there. From the vacuum, the 4 functionals' (+1/0) levels span 0.24 eV, or 12% of HSE06's gap. From the vacuum, the 4 functionals' (0/-1) levels span 0.25 eV, or 13% of HSE06's gap. From the vacuum, the 4 functionals' (-1/-2) levels span 0.15 eV, or 8% of HSE06's gap.", "states": [{"charge": 1, "method": "HSE06", "net_spin_μB": 2, "structure": "One Cu lies on a site of Pt, with 6 Se at 2.39 (×4) and 2.81 (×2) Å.", "largest_moments_μB": ["Se 0.59", "Se 0.59", "Cu 0.14", "Se 0.07", "Se 0.07", "Se 0.06", "Se 0.06"], "Bader_charges_e": ["Cu +0.46"], "one_electron_levels_in_the_gap_eV": {"HSE06": ["1.05: up, empty, 72% on Se, 19% on Cu, 9% on Pt", "0.56: down, empty, 83% on Se, 12% on Pt, 5% on Cu", "0.78: down, empty, 79% on Se, 11% on Cu, 11% on Pt", "1.16: down, empty, 72% on Se, 19% on Cu, 9% on Pt"], "r²SCAN+rVV10 with spin–orbit coupling": ["0.10 (×2): empty", "0.14 (×2): empty"]}, "charge_correction_eV": 0.74, "nearest_atoms": ["Cu 0.00 0.00 0.00", "Se -0.04 2.05 1.21", "Se -1.80 -0.99 1.21", "Se 1.80 1.00 -1.21", "Se 0.03 -2.06 -1.21", "Se -2.05 1.18 -1.51", "Se 2.05 -1.18 1.52", "Pt 1.83 3.18 0.00", "Pt -1.84 -3.18 0.00", "Pt 3.69 -0.02 0.09", "Pt 1.86 -3.18 0.09", "Pt -1.87 3.18 -0.09", "Pt -3.69 0.03 -0.09"], "next_states_found": [{"higher_by_eV": {"HSE06": 0.03}, "net_spin_μB": 0, "structure": "One Cu lies on a site of Pt, with 6 Se at 2.42 (×4) and 2.53 (×2) Å. Its moments are opposed (a broken-symmetry state), so this isn't a true gap between multiplets."}]}, {"charge": 0, "method": "HSE06", "net_spin_μB": 1, "structure": "One Cu lies on a site of Pt, with 6 Se at 2.41 (×4) and 2.63 (×2) Å.", "largest_moments_μB": ["Se 0.30", "Se 0.29", "Cu 0.18"], "Bader_charges_e": ["Cu +0.50"], "one_electron_levels_in_the_gap_eV": {"HSE06": ["1.01: up, empty, 73% on Se, 18% on Cu, 9% on Pt", "0.18: down, filled, 86% on Se, 10% on Pt", "1.08: down, empty, 74% on Se, 16% on Cu, 9% on Pt", "1.17: down, empty, 72% on Se, 19% on Cu, 9% on Pt"], "r²SCAN+rVV10 with spin–orbit coupling": ["0.03: filled", "0.45: empty", "0.57: empty", "0.60: empty"]}, "nearest_atoms": ["Cu 0.00 0.00 0.00", "Se -1.81 -1.02 1.23", "Se -0.02 2.07 1.23", "Se 1.81 1.01 -1.23", "Se 0.03 -2.08 -1.23", "Se -1.93 1.11 -1.41", "Se 1.93 -1.11 1.40", "Pt 1.84 3.18 0.00", "Pt -1.84 -3.19 0.00", "Pt -1.85 3.19 -0.04", "Pt -3.68 0.01 -0.04", "Pt 1.85 -3.19 0.04", "Pt 3.69 -0.01 0.04"], "next_states_found": [{"higher_by_eV": {"HSE06": 0.28}, "net_spin_μB": 3, "structure": "One Cu lies on a site of Pt, with 6 Se at 2.51 (×2), 2.53 (×2) and 2.61 (×2) Å."}]}, {"charge": -1, "method": "HSE06", "net_spin_μB": 2, "structure": "One Cu lies on a site of Pt, with 6 Se at 2.53 Å.", "largest_moments_μB": ["Cu 0.52", "Se 0.22", "Se 0.22", "Se 0.22", "Se 0.22", "Se 0.22", "Se 0.22"], "Bader_charges_e": ["Cu +0.58"], "one_electron_levels_in_the_gap_eV": {"HSE06": ["0.31 (×2): up, filled, 80% on Se, 11% on Cu, 9% on Pt", "0.21 (×3): down, filled, 86% on Se, 11% on Pt", "1.64 (×2): down, empty, 65% on Se, 21% on Cu, 13% on Pt"], "r²SCAN+rVV10 with spin–orbit coupling": ["0.10: filled", "0.18: filled", "0.35: filled", "0.38: filled", "1.05 (×2): empty"]}, "charge_correction_eV": 0.76, "nearest_atoms": ["Cu 0.00 0.00 0.00", "Se 1.87 -1.08 1.31", "Se 0.00 2.16 1.31", "Se 1.87 1.08 -1.31", "Se -1.87 -1.08 1.31", "Se 0.00 -2.16 -1.31", "Se -1.87 1.08 -1.31", "Pt 3.68 0.00 0.00", "Pt -3.68 0.00 0.00", "Pt -1.84 3.19 0.00", "Pt 1.84 -3.19 0.00", "Pt 1.84 3.19 0.00", "Pt -1.84 -3.19 0.00"], "next_states_found": [{"higher_by_eV": {"HSE06": 0.09}, "net_spin_μB": 0, "structure": "One Cu lies on a site of Pt, with 6 Se at 2.38 (×4) and 2.91 (×2) Å."}, {"higher_by_eV": {"HSE06": 0.18}, "net_spin_μB": 0, "structure": "One Cu lies on a site of Pt, with 6 Se at 2.43 (×2) and 2.58 (×4) Å. Its moments are opposed (a broken-symmetry state), so this isn't a true gap between multiplets."}]}, {"charge": -2, "method": "HSE06", "net_spin_μB": 1, "structure": "One Cu lies on a site of Pt, with 6 Se at 2.49 (×4) and 2.80 (×2) Å.", "largest_moments_μB": ["Cu 0.42", "Se 0.12", "Se 0.12", "Se 0.12", "Se 0.12"], "Bader_charges_e": ["Cu +0.60"], "one_electron_levels_in_the_gap_eV": {"HSE06": ["0.06: up, filled, 90% on Se, 8% on Pt", "0.19: up, filled, 85% on Se, 13% on Pt", "0.49: up, filled, 83% on Se, 14% on Pt", "0.62: up, filled, 79% on Se, 12% on Cu, 10% on Pt", "0.77: up, filled, 78% on Se, 12% on Cu, 10% on Pt", "0.20: down, filled, 89% on Se, 8% on Pt", "0.26: down, filled, 83% on Se, 14% on Pt", "0.51: down, filled, 82% on Se, 14% on Pt", "0.75: down, filled, 76% on Se, 14% on Cu, 10% on Pt"], "r²SCAN+rVV10 with spin–orbit coupling": ["0.10 (×2): filled", "0.40 (×2): filled", "0.70: filled", "0.80: filled", "0.87: filled"]}, "charge_correction_eV": 3.06, "nearest_atoms": ["Cu 0.00 0.00 0.00", "Se -0.04 2.14 1.26", "Se 1.88 1.03 -1.26", "Se -1.87 -1.04 1.26", "Se 0.05 -2.14 -1.26", "Se -2.06 1.19 -1.49", "Se 2.07 -1.19 1.49", "Pt 1.83 3.17 0.00", "Pt -1.83 -3.18 0.00", "Pt -1.86 3.20 -0.05", "Pt -3.70 0.01 -0.05", "Pt 1.87 -3.20 0.05", "Pt 3.70 -0.02 0.05"]}], "run_times": ["r²SCAN+rVV10 single point in our DFT code (36 atoms): 16 s on 4 vCPUs (AMD EPYC).", "r²SCAN+rVV10 rough relaxations of the search, up to eight in turn, in our DFT code, 17 runs (36 atoms): 32 to 1,199 s each on 4 vCPUs (AMD EPYC, Intel Xeon).", "relaxations with a learned potential, and not DFT (36 atoms): 5 s on one shared H100.", "relaxations with the learned potential PET-MAD, and not DFT (36 atoms): 42 s on 16 vCPUs (Intel Xeon).", "r²SCAN+rVV10 single point in our DFT code, 6 runs (75 atoms): 33 to 155 s each on 16 vCPUs (AMD EPYC).", "r²SCAN+rVV10 relaxation in our DFT code, 9 runs (75 atoms): 60 to 275 s each on 16 vCPUs (AMD EPYC, AMD EPYC 9755).", "HSE06 single point in our DFT code (75 atoms): 15 s on one H200.", "HSE06 relaxation in our DFT code, 13 runs (75 atoms): 11 to 27 s each on one H200.", "HSE06 relaxation in our DFT code (75 atoms): 215 s on 16 vCPUs (AMD EPYC).", "HSE06 search for a lower electronic state in our DFT code, 4 runs (75 atoms): 23 to 34 s each on one H200.", "HSE06 search for a lower electronic state in our DFT code, 2 runs (75 atoms): 785 to 2,965 s each on 32 vCPUs (AMD EPYC).", "r²SCAN+rVV10 search for a lower electronic state in our DFT code, 5 runs (75 atoms): 184 to 447 s each on 16 vCPUs (AMD EPYC, Intel Xeon).", "screened hybrid single point in our DFT code (75 atoms): 23 s on one H200.", "screened hybrid single point with a search for a lower electronic state in our DFT code, 4 runs (75 atoms): 85 to 99 s each on one H200.", "rev-vdW-DF2 single point in our DFT code (75 atoms): 21 s on 16 vCPUs (AMD EPYC).", "rev-vdW-DF2 relaxation with a search for a lower electronic state in our DFT code, 4 runs (75 atoms): 46 to 135 s each on 16 vCPUs (AMD EPYC).", "r²SCAN+rVV10 spin–orbit single point in our DFT code (75 atoms): 12 s on one H100.", "r²SCAN+rVV10 spin–orbit single point with a search for a lower electronic state in our DFT code, 4 runs (75 atoms): 21 to 33 s each on one H200."]}